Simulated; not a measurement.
{"formula": "V3O5F", "space_group": "Pmn2_1", "property": "lattice thermal conductivity", "of": {"temperature_K": 300}, "method": {"name": "the phonons' Boltzmann equation with three-phonon, four-phonon and isotope scattering but none by spins, and wave-like tunnelling between branches, on forces from r²SCAN+U", "program": "The DFT code, phono3py 4.13 and FourPhonon 1.3, with our own scripts for the force constants", "known_error": "Our test against measurement left out runs that failed such a check."}, "notes": ["The crystal is taken as perfectly ordered, and any mixing of its elements on one kind of site, as in a solid solution, would usually lower the conductivity, and greatly if their masses differ widely.", "The forces are those of the ferromagnetic state that was calculated, at 0 K. Heat that the spins carry is left out, and so is their scattering of phonons. That scattering would lower the lattice's part, above all where the spins are disordered. In our test at 300 K, MnF₂, MnO and MnTe, and NiO and Fe₂O₃ with a U, came out at 0.7 to 1.4 times their measured conductivities, but Cr₂O₃ at 3.4 times.", "An element's sites are numbered in the order in which the structure lists them.", "Wavevectors q are in the reciprocal axes of the conventional cell.", "The remaining notes are on the crystal's structure and ground state.", "In our tests on oxides, the gap in r²SCAN with a U missed measured ones by 0.5 eV on average, and was about as often too wide as too narrow.", "r²SCAN+U can choose the wrong magnetic order, or give one to a crystal that really has none."], "caution": "Some of these results are doubtful; see the notes after them.", "values": {"conductivity_W_per_m_K": null}, "structure": {"cell": {"a": 2.986, "b": 4.541, "c": 13.613}, "sites": [["V", "2a", 0, 0.2031, 0], ["V", "2a", 0, 0.2118, 0.3139], ["V", "2a", 0, 0.2915, 0.6569], ["O", "2a", 0, 0.5162, 0.2242], ["O", "2a", 0, 0.5741, 0.5506], ["O", "2a", 0, 0.9275, 0.0883], ["O", "2a", 0, 0.9543, 0.4208], ["O", "2a", 0, 0.9727, 0.7559], ["F", "2a", 0, 0.5593, 0.8863]], "relaxed_in": "r²SCAN+U (U = 1 eV on V)", "starting_structure": "a calculated one from the Materials Project"}, "ground_state": {"method": "r²SCAN+U", "program": "dft", "energy_above_hull_meV_per_atom": 0, "magnetic_order": "ferromagnetic"}, "notes_on_the_results": {"notes": ["Those differ slightly, which adds to the error of any difference between the runs, and can by itself fail a check.", "The conductivity isn't settled, since the fitted force constants miss the cubic forces by 34.9%, where the limit is 25%. That is a failure of the fit, which in a magnet or a metal can come of the electrons changing their state as the atoms move.", "The solution itself came to 8.80 W/(m K), as a mean over directions. That and the figures below may be far off, and count as no values. The force constants were fitted to the forces in 78 randomly displaced supercells, with Born charges found by perturbation theory with PBEsol+U, on the crystal as relaxed in that, with a U of 2.4 eV on V.", "By direction, the solution came to 15.6 W/(m K) along a, 5.90 along b and 4.92 along c.", "The heat capacity is 3.06 MJ/(m³ K). In displacements as large as classical thermal motion's, the cubic forces are 17% of the harmonic ones. The strongest bonds set that figure, which says little of a loosely held atom. Over all the modes, most of which carry little heat, the phonons' widths are on average 1.5% of their frequencies. Four-phonon collisions make 4% of the scattering of those that carry the heat.", "Half of the heat is carried by phonons below 118 cm⁻¹, and nine tenths below 264, in a spectrum that reaches 747. Half is carried by free paths of over 16 nm, in modes that hold 1.9% of the heat capacity. Half is carried by phonons that are faster than 3.5 km/s, and half by those that live longer than 4.3 ps. These medians follow whichever modes still carry the heat, so more scattering can raise them. Those figures are of the mean over directions. In the worst one, half of the heat is carried by modes that hold 0.38% of the heat capacity, and the carriers' velocities have a median component that way of 2.4 km/s, and their lifetimes a median of 5.2 ps. In the best, those are 2.4%, 3.0 km/s and 3.4 ps.", "By frequency, in steps of 50 cm⁻¹ from zero, the shares of the heat are 17, 25, 20, 15, 11, 6 and 3%, with 4% above 350. By branch, counted from the lowest at each wavevector, the first 6 carry 23, 14, 15, 5, 6 and 4%, and the other 48 together 33%.", "These are the 8 modes with the largest shares of the heat on this mesh of 405 wavevectors, each with its number of equivalent wavevectors, its frequency, speed and lifetime, and their joint share: branch 3 at q = (1/15, 0, 0), ×2, 70 cm⁻¹, 8.8 km/s, 26 ps, 4.6%; branch 1 at q = (1/15, 1/9, 1/3), ×8, 49 cm⁻¹, 4.0 km/s, 20 ps, 2.5%; branch 1 at q = (0, 1/9, 1/3), ×4, 36 cm⁻¹, 3.2 km/s, 50 ps, 2.3%; branch 1 at q = (1/15, 0, 0), ×2, 32 cm⁻¹, 5.1 km/s, 36 ps, 2.2%; branch 1 at q = (0, 0, 1/3), ×2, 40 cm⁻¹, 4.7 km/s, 35 ps, 2.2%; branch 1 at q = (0, 1/9, 0), ×2, 40 cm⁻¹, 4.7 km/s, 35 ps, 2.0%; branch 2 at q = (1/15, 0, 0), ×2, 36 cm⁻¹, 4.9 km/s, 33 ps, 1.8%; branch 3 at q = (1/15, 1/9, 0), ×4, 91 cm⁻¹, 7.5 km/s, 7.0 ps, 1.7%. The modes nearest Γ also stand for the longer waves that the mesh misses, so their shares, and those of the lowest frequencies, depend on the mesh.", "It would be 4% higher without four-phonon scattering, the same with one isotope of each element, and 2% lower by relaxation times, which treat every collision as resisting the flow. Tunnelling between modes gives 6% of it, or 0.54 W/(m K), which is left out of the shares of the heat above. Our own correction for the longest sound waves, which phono3py's mesh samples poorly, gives 11% of the conductivity. In grains of 100 nm, whose walls scatter every phonon, it is 6.73 W/(m K), or 76% as much. That includes 0.55 W/(m K) of tunnelling, which was calculated again with the walls' scattering added to the modes' widths. Of the heat in those grains, tunnelling aside, half is carried below 146 cm⁻¹ and nine tenths below 283, and the lowest three branches carry 41%. With tunnelling, the conductivity within such a grain is 12.3 W/(m K) along a, 4.26 along b and 3.65 along c. Tunnelling isn't calculated again for the mean values without four-phonon scattering and with one isotope of each element, but is held at 0.54 W/(m K).", "By the fitted force constants, the lowest optical mode at Γ is 99 cm⁻¹, moving the atoms mostly along a, with 74% of its kinetic energy on V (60% on V2 and 14% on V3) and 18% on O (11% on O5); and the lowest mode of the waves that double the cell, at q = (0, 0, 1/2), is 58 cm⁻¹, moving the atoms mostly along a, with 64% of its kinetic energy on V (26% on V2 and 19% on V1) and 29% on O. A mode can be low because its atoms are heavy, so these shares needn't show which atom is held most loosely.", "A separate calculation of its harmonic spectrum, by frozen waves, found no imaginary mode at its own wavevectors."]}, "run_times": {"this_property": ["Drawing of randomly displaced supercells: 2 s on 4 vCPUs (AMD EPYC).", "r²SCAN+U single point, 82 runs (spin-polarised): from 47 s (54 atoms, 36 k-points) to 15 min (90 atoms, 60 k-points) on 16 vCPUs, summing to 6.4 h.", "PBEsol+U single point, 5 runs (18 atoms, spin-polarised): from 17 s (24 k-points, light settings) to 94 s (192 k-points) on 4 vCPUs (Intel Xeon), summing to 3.1 min.", "PBEsol+U search for the lowest filling of the orbitals, 2 runs (18 atoms, 18 k-points, spin-polarised, light settings): 31 s to 1.9 min each on 4 vCPUs (Intel Xeon).", "PBEsol+U single point, 4 runs (18 atoms, spin-polarised): from 24 s (24 k-points, light settings) to 90 s (48 k-points) on 4 vCPUs (Intel Xeon), summing to 3.7 min.", "PBEsol+U relaxation (18 atoms, 120 k-points, spin-polarised, 6 steps): 36 s on 16 vCPUs (Intel Xeon).", "PBEsol+U single point with band energies, 2 runs (18 atoms, 192 k-points, spin-polarised): 22 s (bands at 29 k-points) and 51 s (bands at 152 k-points) on 16 vCPUs (Intel Xeon).", "PBEsol+U single point with band energies (18 atoms, 192 k-points, bands at 15 k-points, spin-polarised): 70 s on 4 vCPUs (Intel Xeon).", "PBEsol+U DFPT permittivity and Born charges with their ground state (18 atoms, 192 k-points, further k-points of its own for the field's response, spin-polarised): 3.3 min on 16 vCPUs (Intel Xeon).", "phono3py and FourPhonon, phonon Boltzmann transport with three-phonon scattering and randomly sampled four-phonon processes, after a fit of force constants to given forces (18 atoms, 405 three-phonon q-points): 6.1 min on 16 vCPUs (AMD EPYC).", "Together these used 106 vCPU-hours."]}}